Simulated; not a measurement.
{"formula": "Sc3MgC", "space_group": "Pm-3m", "property": "phonon-limited electrical resistivity", "method": {"name": "An attempt at harmonic phonons and their coupling to each spin's electrons by linear response in PBEsol, without spin–orbit coupling, and then at the Boltzmann equation with the spins held as they came out, whose result our own script scales to the converged plasma energies", "program": "dft"}, "notes": ["Magnons and disorder of the spins are left out. They add to the resistivity and mix the two spins' currents, the more so the nearer the ordering temperature is, which isn't calculated here.", "These numbers are for spins that are held in order, which can itself make directions differ. If the real crystal orders only below 300 K, or not at all, then at 300 K its current isn't polarised, and any disordered moments may scatter more than the phonons do.", "It's in PBEsol since we don't run r²SCAN's linear response on magnets."], "caution": "Some of these results are doubtful; see the notes after them.", "structure": {"cell": {"a": 4.608}, "sites": [["Sc", "3c", 0, 0.5, 0.5], ["Mg", "1a", 0, 0, 0], ["C", "1b", 0.5, 0.5, 0.5]], "relaxed_in": "r²SCAN", "starting_structure": "a calculated one, made by putting other elements into a structure from the Materials Project or the Crystallography Open Database and relaxing it with the learned potential PET-OMat"}, "values": {"resistivity_300K_microohm_cm": null}, "ground_state": {"method": "r²SCAN", "program": "dft", "energy_above_hull_meV_per_atom": 0, "magnetic_order": "ferromagnetic"}, "notes_on_the_results": {"notes": ["No value is given. Its moments change by 100% with the smearing and k-points of the linear response, so they are too fragile for it.", "The run's numbers follow all the same. They may be far off.", "The DFT code relaxed the crystal again in PBEsol, starting from the ground state's magnetic order, where its volume is 2.5% smaller. The moments within its atoms' spheres are 25% below the ground state's, and its net moment is 0.81 μB per formula unit, against the ground state's 0.97. Linear response gave its harmonic phonons and their coupling to each spin's electrons, on a mesh that stands for a supercell 14 Å wide.", "With the spins held as they came out, the Boltzmann equation gives a perfect crystal 140 μΩ cm from phonons at 300 K. The mean free path, weighted by the current, is 1.53 nm. That is so short that a real crystal's resistivity would begin to saturate.", "Carriers, in PBEsol: those of each spin have a plasma energy of 1.47 eV and 0.97 states per eV per atom, with λ = 0.55 and λ_tr = 0.61. λ_tr counts each collision by how much it turns the current.", "The two spins conduct alike along every direction, so the current isn't polarised.", "By Drude's formula, the resistivity is scaled from the plasma energies on the Fermi surface's mesh to the converged ones. On half as many points along each axis of that mesh, it differs by 4%. For any spin that carries much of the current, the full mesh's density of states is within 3% of the converged one. The phonons' own mesh wasn't refined. The phonons were calculated directly at none of the wavevectors that would double the primitive cell, so an instability there could be missed.", "The remaining notes are on the crystal's structure and ground state.", "DFT often gives a metal weak moments that the real one lacks, so this one's may not be real."], "on_the_method": {"known_error": "It leaves out magnons and disorder of the spins, and in our tests it gave 0.24 to 0.79 times the measured resistivities of seven magnets that are ordered at 300 K, and Fe's current a polarisation of 21%, against 77% measured in a film (arXiv:2412.20531). Those runs had passed the checks that this one failed."}}, "run_times": {"this_property": ["PBEsol single point (5 atoms, 5×5×5 k-mesh, spin-polarised): 3 s on 4 vCPUs (Intel Xeon Platinum 8488C).", "PBEsol relaxation (5 atoms, 500 k-points, 4 steps): 7 s on 4 vCPUs (Intel Xeon).", "PBEsol single point, 2 runs (5 atoms, 11×11×11 k-mesh): 5 s and 7 s (spin-polarised) on 4 vCPUs (Intel Xeon).", "PBEsol DFPT electron–phonon coupling with its ground state and Boltzmann resistivity (5 atoms, 9×9×9 k-mesh, 3×3×3 q-mesh, 22×22×22 fine k- and q-mesh, spin-polarised): 7.8 min on 60 vCPUs (Intel Xeon).", "Together these used 7.8 vCPU-hours."]}}